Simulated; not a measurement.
{"formula": "BaMgZnAl2", "space_group": "Imm2", "property": "Bader charges", "method": {"name": "r²SCAN, with Bader's analysis of the density", "program": "our DFT code", "known_error": "In our tests on over 100 crystals, our DFT code's and VASP's mean charges of an element differed by 0.01 e in the median, and by about 0.3 e at most, in perchlorates, where our DFT code's match a calculation with all the electrons."}, "notes": ["Sites are numbered by element in the order of the structure's list, and are given only where an element's atoms differ by 0.05 e or more.", "A Bader charge is not an oxidation state: in a salt it's usually smaller, and in an alloy it also counts how the atoms share the space.", "Our own script averages the atoms' charges, and gives any maximum of the density on a bond between two like atoms of a non-metal or metalloid to those atoms.", "Electrons between the atoms, as in an electride, count as an atom's unless the density has a maximum there."], "structure": {"cell": {"a": 4.529, "b": 4.631, "c": 11.695}, "sites": [["Ba", "2a", 0, 0, 0], ["Mg", "2b", 0, 0.5, 0.2472], ["Zn", "2a", 0, 0, 0.6135], ["Al", "2a", 0, 0, 0.384], ["Al", "2b", 0, 0.5, 0.747]], "relaxed_in": "r²SCAN", "starting_structure": "a calculated one from the Alexandria database"}, "values": {"mean_charges_e": {"Ba": 1.16, "Mg": 1.36, "Zn": -1.29, "Al": -0.61}, "charges_of_unlike_sites_e": {"Al1": -0.97, "Al2": -0.26}, "mean_basin_volumes_Å3": {"Ba": 27.8, "Mg": 8.8, "Zn": 30.0, "Al": 28.0}}, "ground_state": {"method": "r²SCAN", "program": "our DFT code", "energy_above_hull_meV_per_atom": 18, "magnetic_order": "none"}, "run_times": {"this_property": ["Our DFT code, r²SCAN single point with Bader charges (5 atoms, 864 k-points): 24 s on 4 vCPUs (AMD EPYC)."]}}